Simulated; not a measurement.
{"formula": "Sr4Zr3TiO12", "space_group": "P-1", "property": "elastic stiffness", "method": {"name": "r²SCAN, from the stresses under strains of about 1% with the atoms relaxed, at 0 K", "program": "dft", "known_error": "In our tests of r²SCAN on semiconductors and insulators without moments, the bulk modulus was typically 6% from the measured one (167 crystals), and the shear modulus 4%, mostly too high (57)."}, "notes": ["The constants are the independent ones, in Voigt's notation, with x along a and y in the plane of a and b.", "The first three moduli are a polycrystal's, as Hill's means of Reuss's and Voigt's bounds, and they give the sound speeds and the Debye temperature. The hydrostatic bulk modulus is a single crystal's, in the limit of zero pressure. The minimum conductivity is Cahill's estimate of what vibrations alone would carry in the same solid fully disordered, at high temperature, and isn't the crystal's.", "An elastically stable crystal can still have unstable vibrations.", "The remaining notes are on the crystal's structure and ground state.", "In a wide-gap oxide of Ti, V, Nb, Ta, Mo or W, the gap in r²SCAN is typically 0 to 15% below the measured edge of absorption, by our tests."], "structure": {"cell": {"a": 5.736, "b": 5.742, "c": 8.138, "alpha": 89.94, "beta": 89.97, "gamma": 89.94}, "sites": [["Sr", "2i", 0.0022, 0.4805, 0.7416], ["Sr", "2i", 0.4975, 0.9778, 0.7421], ["Zr", "1a", 0, 0, 0], ["Zr", "1b", 0, 0, 0.5], ["Zr", "1e", 0.5, 0.5, 0], ["Ti", "1h", 0.5, 0.5, 0.5], ["O", "2i", 0.0636, 0.9849, 0.2511], ["O", "2i", 0.2023, 0.7017, 0.9663], ["O", "2i", 0.2417, 0.7264, 0.5309], ["O", "2i", 0.2735, 0.241, 0.5287], ["O", "2i", 0.2985, 0.2022, 0.9694], ["O", "2i", 0.4424, 0.4916, 0.2592]], "relaxed_in": "r²SCAN", "starting_structure": "a calculated one from the Materials Project"}, "values": {"bulk_modulus_GPa": 165, "shear_modulus_GPa": 90.3, "young_modulus_GPa": 229, "poisson_ratio": 0.27, "elastically_stable": true, "elastic_constants_GPa": {"C11": 281, "C12": 112, "C13": 107, "C22": 270, "C23": 101, "C33": 295, "C44": 95.5, "C55": 93.5, "C66": 88.6, "C14": 0.1, "C15": 1.3, "C16": 0.7, "C24": 7.2, "C25": 1.3, "C26": -1.8, "C34": 7.8, "C35": -1.0, "C36": 4.2, "C45": 0.1, "C46": 1.0, "C56": 1.6}, "density_g_per_cm3": 5.35, "hydrostatic_bulk_modulus_GPa": 165, "bulk_modulus_bounds_GPa": [165, 165], "shear_modulus_bounds_GPa": [90.1, 90.6], "universal_anisotropy_index": 0.03, "bulk_over_shear_modulus": 1.82, "young_moduli_along_x_y_z_GPa": [218, 212, 238], "linear_compressibilities_along_x_y_z_per_TPa": [1.95, 2.18, 1.95], "longitudinal_sound_speed_km_per_s": 7.3, "transverse_sound_speed_km_per_s": 4.11, "mean_sound_speed_km_per_s": 4.57, "debye_temperature_K": 573, "minimum_lattice_thermal_conductivity_W_per_m_K": 1.5}, "ground_state": {"method": "r²SCAN", "program": "dft", "energy_above_hull_meV_per_atom": 14, "magnetic_order": "none"}, "run_times": {"this_property": ["r²SCAN relaxation in a fixed cell for the elastic constants, 6 runs (20 atoms, 64 k-points): from 12 s to 33 s (both of those: 4 steps) on 16 vCPUs, summing to 2.3 min.", "r²SCAN relaxation in a fixed cell for the elastic constants, 4 runs (20 atoms, 64 k-points): from 57 s to 87 s (both of those: 4 steps) on 4 vCPUs (Intel Xeon), summing to 5.1 min.", "r²SCAN relaxation in a fixed cell for the elastic constants, 3 runs (20 atoms, 64 k-points): from 4 s (4 steps) to 4 s (5 steps) on one H100 GPU, summing to 11 s.", "Together these used 57 vCPU-minutes and 11 s of an H100."]}}